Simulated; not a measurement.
{"formula": "Hf4NbC4", "space_group": "I4/m", "property": "orbital make-up of the electronic states", "method": {"name": "r²SCAN, with Löwdin's projections of the states", "program": "our DFT code", "known_error": "In our tests on 61 crystals, our DFT code and VASP agreed within 0.05 eV on a centre and 1 point on a share nine times in ten, but another choice of orbitals often changes a share by 10 to 60% of itself, and typically moves a centre by 0.1 eV, or by 0.3 for an early metal's d and 0.7 for a metal's p."}, "notes": ["Our DFT code projects the states on free atoms' orbitals, made orthogonal by Löwdin's method, and our own script averages over energy, so counts and shares are approximate.", "A shell's centre is the mean energy of the middle 80% of its filled states, over all its element's atoms, and its marks are the means around their 10% and 90% points. Its count includes its share of the bonds, so a formally empty shell has one too.", "Energies are from the Fermi level, and states are counted down to −17 eV. A shell may have gaps between its marks, so its centre is a mean and needn't be a level. Weight in a distant band can pull a mark far out, and the centre too.", "Densities of states are of both spins, and are converged to about 5%, except beside narrow peaks and in dips. Those at the Fermi level are averaged over about 0.1 eV, so beside a steep edge they take in its tail.", "The rest of the states lies in shells that aren't named, such as most elements' outer s, or in no orbital, as between the atoms. Most metals' empty p shells aren't projected on, so their neighbours' counts and shares take in part of that weight.", "These states are calculated without spin–orbit coupling, which would split Hf 5d."], "structure": {"cell": {"a": 7.261, "c": 4.625}, "sites": [["Hf", "8h", 0.1907, 0.3912, 0], ["Nb", "2a", 0, 0, 0], ["C", "8h", 0.0963, 0.7048, 0]], "relaxed_in": "r²SCAN", "starting_structure": "a calculated one from the Alexandria database"}, "values": {"filled_shells": {"Hf 5d": {"electrons_per_atom": 2.8, "centre_eV": null, "lower_mark_eV": null, "upper_mark_eV": -0.8}, "Nb 4d": {"electrons_per_atom": 3.9, "centre_eV": -2.75, "lower_mark_eV": null, "upper_mark_eV": -0.4}, "C 2p": {"electrons_per_atom": 3.3, "centre_eV": -3.37, "lower_mark_eV": -5.3, "upper_mark_eV": -1.8}}, "states_at_the_fermi_level_per_eV_per_atom": 0.46, "mean_states_per_eV_per_atom_in_ranges_from_the_fermi_level": {"−1.5 to 0 eV": 0.31, "−0.3 to 0 eV": 0.4, "0 to 0.3 eV": 0.4, "0 to 1.5 eV": 0.35}, "shares_at_the_fermi_level_percent": {"Hf 5d": 43, "Nb 4d": 39, "C 2p": 13, "the rest": 4}, "states_at_the_fermi_level_per_eV_per_atom_of_its_element": {"Hf 5d": 0.45, "Nb 4d": 1.6, "C 2p": 0.14}}, "ground_state": {"method": "r²SCAN", "program": "our DFT code", "energy_above_hull_meV_per_atom": 70, "magnetic_order": "none"}, "notes_on_the_results": {"notes": ["Part of Hf 5d lies far down, among the s bands, which pull its lower mark down to −9.7 eV, and can pull its centre too, which comes out at −3.56 eV, so neither is given as a value.", "Part of Nb 4d lies far down, among the s bands, which pull its lower mark down to −7.4 eV, so that isn't given as a value.", "Within 1.5 eV of the Fermi level the density of states, per eV and atom and averaged over about 0.1 eV, is highest (0.48) at −0.05 eV. It stays above half of that from −0.28 to +1.48 eV. Within 1.5 eV of the Fermi level it is lowest (0.20) at −0.40 eV."]}, "run_times": {"this_property": ["Our DFT code, r²SCAN single point with density of states (9 atoms, 9×9×9 k-mesh, 17×17×17 k-mesh for the density of states): 29 s on 16 vCPUs (AMD EPYC)."]}}